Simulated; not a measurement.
{"formula": "ScVO3", "space_group": "Pnma", "property": "magnetic ordering temperature, exchange couplings and magnons", "method": {"name": "r²SCAN+U (U = 1 eV on V) fit to collinear orders' energies, with a classical Monte Carlo", "program": "The DFT code and UppASD 6.0.2", "known_error": "On oxides and fluorides with a U it was mostly too low, and came within a quarter of the measured ordering temperature for 7 of 9 in our first test but only 1 of 11 in a second, where it gave 0.1 to 2 times the measured one, and it was far too high for a ferromagnetic iodide."}, "notes": ["The couplings are from the energies of collinear orders, with the relaxed crystal held. 20 runs were made, in cells of up to 40 atoms. The k-meshes have 24 to 54 points.", "The magnons are from linear spin-wave theory without anisotropy.", "The Curie–Weiss temperature is much rougher than an ordering temperature, and can have the wrong sign where couplings compete.", "A coupling's neighbours are the number of such pairs that an atom of its first site has, on average.", "With the same couplings, quantum spins S would have mean-field and Curie–Weiss temperatures (S + 1)/S times as large as these classical ones.", "With a U the couplings and magnons may still be too strong. Classical spins order too low, which can hide that in the temperature.", "The remaining notes are on the crystal's structure and ground state.", "In our tests on oxides, the gap in r²SCAN with a U missed measured ones by 0.5 eV on average, and was about as often too wide as too narrow.", "r²SCAN+U can choose the wrong magnetic order, or give one to a crystal that really has none."], "structure": {"cell": {"a": 5.336, "b": 7.692, "c": 5.035}, "sites": [["Sc", "4c", 0.0662, 0.25, 0.4787], ["V", "4a", 0, 0, 0], ["O", "4c", 0.43, 0.25, 0.6444], ["O", "8d", 0.1946, 0.5746, 0.6868]], "relaxed_in": "r²SCAN+U (U = 1 eV on V)", "starting_structure": "a calculated one from the Materials Project"}, "values": {"neel_temperature_K": 83, "mean_field_temperature_K": 131, "curie_weiss_temperature_K": 123, "model_keeps_the_order": true, "magnon_bandwidth_meV": 55, "fastest_magnon_speed_km_per_s": 2.8, "slowest_magnon_speed_km_per_s": 0.64, "mean_spins_with_what_they_induce_μB": {"V": 2.0}, "chief_couplings": [{"pair": "V–V", "distance_Å": 3.67, "neighbours": 4, "spins": "parallel", "J_meV": 6.77}, {"pair": "V–V", "distance_Å": 3.85, "neighbours": 2, "spins": "opposed", "J_meV": -0.45}, {"pair": "V–V", "distance_Å": 5.04, "neighbours": 2, "spins": "parallel", "J_meV": 0.88}, {"pair": "V–V", "distance_Å": 5.31, "neighbours": 4, "spins": "opposed", "J_meV": -0.13}, {"pair": "V–V", "distance_Å": 5.34, "neighbours": 2, "spins": "parallel", "J_meV": 0.89}, {"pair": "V–V", "distance_Å": 6.34, "neighbours": 4, "spins": "opposed", "J_meV": 0.08}, {"pair": "V–V", "distance_Å": 7.34, "neighbours": 2, "spins": "parallel", "J_meV": 1.06}]}, "ground_state": {"method": "r²SCAN+U", "program": "dft", "energy_above_hull_meV_per_atom": 35, "magnetic_order": "antiferromagnetic"}, "notes_on_the_results": {"notes": ["They are fitted to E = −Σ J e·e over pairs of unit vectors, so a positive J favours parallel spins. There are 9 couplings, out to 7.3 Å, which take in those of longer bonds. Of the couplings, 2 are too small to tell from none, and taken as none. The fit misses the energies by 0.23 meV per spin, where those energies span 28 meV per spin.", "All of one atom's couplings add up to: V +33.9 meV. In such a sum each counts as positive where it favours this order. In the model, parallel spins lie 1.1 meV per spin above this order, with the structure held.", "In the model this order is stable against every small turn, so no spiral, canting or other order lies lower."]}, "run_times": {"this_property": ["r²SCAN+U single point, 4 runs (20 atoms, 54 k-points, spin-polarised): 14 to 29 s each on 4 vCPUs (AMD EPYC), summing to 90 s.", "r²SCAN+U single point, 16 runs (40 atoms, spin-polarised): from 12 s (24 k-points) to 43 s (32 k-points) on 16 vCPUs (AMD EPYC), summing to 6.5 min.", "UppASD, classical Heisenberg Monte Carlo temperature scan with the model's ground state and spin waves (4 spins and 40 couplings per cell, supercells of some thousands of spins): 29 s on 16 vCPUs (AMD EPYC).", "Together these used 2.0 vCPU-hours."]}}